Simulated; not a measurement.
{"material": "amorphous SiO₂/largely crystalline HfO₂ with an oxide layer of 50% Tb and 50% Tm", "family": "dipole layers between amorphous silica and largely crystalline hafnia", "design": {"dopant": "Tb", "codopant": "Tm", "share": 50}, "added_cations_1e14_per_cm2": {"Tb": 3.63, "Tm": 3.63}, "method": "Learned potentials made this structure. NEP89 quenched the two films, and PET-MAD relaxed them, and then, with every mass set to 25 u, melted the middle of the stack at 5000 K, held it at 3200 K for 4.5 ps, cooled it to 1400 K in 9 ps and then to 100 K, and relaxed it. r²SCAN in our DFT code at 500 eV (PAW, Γ point, dipole correction) then relaxed it for up to 12 steps, towards 0.12 eV/Å. Atoms tagged 0 stayed where the potentials put them, and those tagged 2 moved as one body. The undoped stacks' and crystalline oxides' values were calculated beforehand in our DFT code, with the same PAW files. A threshold shift is the vacuum step of a blank, which is the same stack with a layer of HfO₂, less this stack's. The learned potential is poor for open 4f shells, so it melted Y in place of Tb, and only the DFT relaxation tells the two apart. There Tb is trivalent, with its 4f electrons held in the core, so their levels are left out of the gap. The learned potential is poor for open 4f shells, so it melted Lu in place of Tm, and only the DFT relaxation tells the two apart. There Tm is trivalent, with its 4f electrons held in the core, so their levels are left out of the gap.", "check_against_measurements": "This method missed its check: for six elements, differences between mean shifts were 0.32 V off, where 0.25 was allowed and predicting no change gives 0.44. That supports a large change's direction, and not its size. The other quantities are unchecked. No measured shift was compared for Tb. No measured shift was compared for Tm.", "limits": "There is no silicon channel, gate metal or fixed charge, and the layer was put at the interface by hand. The potentials have no explicit long-range electrostatics. PET-MAD's energies favour large dipoles more than r²SCAN's do, so it probably exaggerates differences between layers. The slab's free faces can set its gap. The melt's height is fixed by an assumed volume for each oxide, which the added thickness mostly repeats.", "note": "This is one small glass. Its step scatters from glass to glass by 0.6 to 1.2 V, depending on the layer, so only the mean of many is a prediction. A state's shares are as our DFT code divides it among the atoms, and another division would give other shares.", "caution": "Some of these results are doubtful; see the notes after them.", "zero_of_the_shifts": "The blank only adds HfO₂ to HfO₂, which should shift nothing, yet its vacuum step lies 0.26 ± 0.05 V from that of the stack with no layer, for an unknown cause. So the zero of these shifts is unsure by about that much, and those from the blank were mostly more negative than the measured ones.", "threshold_shift_of_all_cells_V": {"mean": -0.295, "standard_error": 0.077, "cells": 128, "mean_from_the_stack_with_no_layer": -0.03}, "r2SCAN": {"vacuum_step_hafnia_less_silica_eV": -1.932, "slab_gap_eV": 3.393, "highest_filled_state_shares": {"Si": 0.04, "O": 0.95, "Hf": 0.0, "Tm": 0.01, "Tb": 0.0}, "lowest_empty_state_shares": {"Si": 0.0, "O": 0.48, "Hf": 0.48, "Tm": 0.02, "Tb": 0.02}, "threshold_shift_V": 0.392, "largest_force_left_eV_per_angstrom": 0.081, "dopants": {"Tb": {"effective_coordination_number": 5.17, "oxygen_bond_angstrom": 2.264, "share_of_its_oxygens_on_Si": 0.31, "share_of_its_oxygens_on_Hf": 0.69}, "Tm": {"effective_coordination_number": 5.13, "oxygen_bond_angstrom": 2.208, "share_of_its_oxygens_on_Si": 0.56, "share_of_its_oxygens_on_Hf": 0.44}}, "Si_O_Si_bridges": 42, "oxygens_on_one_Si": 13, "O_O_bonds": 0}, "structure_from_the_learned_potentials": {"cell_angstrom": [10.5, 10.5, 30.0], "elements": "Si O Si O O O O Si Si Si O Si Si O O O O O Si O O O Si Si O O Si O O Si Si O Si O O O O O Si O O Si O O O O O Si Si O O O O Si Si O O O O O O Si Si O O O O Si O Si O O O Hf Hf O Hf Hf O Hf Hf O O O O O O O O O Hf Hf Hf O O O O O O O Hf Hf Hf Hf O O O O Hf O O O Hf O O Hf O O O O O Hf O O O O O Hf O O O O Hf O Hf Hf Hf Hf O O O O O Hf Tm Tb O O Tb Tm Tb Tb O O O Tm O O O O O O Tm O", "tags": "11111001000011011001110101010110000100111000010100101100000111001011101122211121121121111122211112121112121211111212221211212212111211111211122111111111111111111111", "positions_angstrom": [[7.341, 6.882, 10.192], [10.401, 0.566, 12.925], [2.099, 4.733, 12.137], [3.644, 0.527, 13.758], [7.144, 0.433, 9.975], [4.228, 0.771, 6.276], [3.615, 0.023, 8.63], [10.077, 5.853, 10.32], [8.544, 1.323, 6.392], [1.654, 8.799, 6.896], [7.317, 7.693, 6.373], [6.32, 3.353, 6.428], [7.532, 5.134, 13.944], [6.806, 3.178, 10.439], [10.498, 6.438, 8.817], [6.574, 6.026, 11.298], [9.2, 4.446, 10.344], [3.289, 8.769, 6.727], [4.272, 9.977, 7.245], [6.836, 8.432, 10.538], [8.868, 2.141, 11.559], [8.089, 4.334, 15.31], [1.027, 1.058, 6.107], [5.605, 3.242, 9.355], [3.034, 5.487, 8.293], [4.253, 2.482, 9.896], [7.544, 6.204, 7.016], [8.93, 6.964, 10.674], [8.376, 9.32, 8.256], [4.65, 9.81, 13.442], [8.152, 3.568, 11.236], [3.107, 3.1, 7.402], [0.102, 6.146, 7.237], [7.594, 2.522, 5.843], [7.888, 10.376, 5.976], [7.903, 4.131, 12.732], [9.104, 5.886, 6.709], [1.35, 9.315, 8.438], [2.672, 2.558, 10.256], [9.722, 0.074, 10.272], [0.826, 5.667, 11.373], [2.081, 4.222, 7.937], [1.308, 1.248, 7.713], [0.946, 4.78, 6.93], [2.177, 1.953, 5.329], [2.47, 3.03, 11.797], [8.712, 1.345, 8.036], [6.77, 9.899, 11.157], [7.343, 9.203, 6.976], [6.665, 4.953, 6.435], [5.533, 10.258, 12.085], [1.139, 9.95, 5.849], [4.153, 8.321, 13.119], [3.977, 5.761, 9.538], [8.544, 0.18, 9.16], [5.803, 9.532, 7.368], [6.145, 2.661, 7.906], [0.892, 7.412, 6.588], [7.179, 6.339, 8.594], [8.574, 6.416, 13.917], [1.681, 3.527, 9.367], [9.297, 0.631, 11.749], [2.012, 0.276, 8.824], [4.918, 3.121, 5.591], [3.259, 5.157, 10.892], [10.025, 1.533, 5.747], [1.976, 1.066, 10.228], [10.048, 0.48, 14.544], [5.216, 4.773, 9.177], [3.613, 2.255, 6.102], [4.388, 7.2, 10.022], [5.989, 5.592, 14.038], [1.941, 9.721, 22.822], [8.947, 8.05, 23.952], [0.208, 5.613, 22.344], [0.239, 9.072, 20.502], [8.949, 2.698, 21.715], [8.798, 2.947, 16.567], [8.957, 4.624, 22.85], [3.623, 0.611, 19.57], [5.439, 7.846, 20.243], [7.198, 6.805, 24.08], [9.365, 9.526, 14.832], [7.126, 1.13, 21.482], [5.445, 1.657, 23.527], [1.967, 1.78, 19.901], [5.717, 10.259, 18.057], [5.404, 1.855, 19.575], [0.165, 6.381, 20.397], [1.56, 4.383, 18.495], [3.688, 0.322, 23.359], [7.189, 0.321, 23.371], [5.445, 8.058, 23.946], [0.517, 1.388, 17.666], [3.716, 3.703, 21.3], [7.013, 6.298, 20.391], [8.841, 7.122, 18.63], [3.7, 9.244, 24.662], [5.582, 4.28, 17.137], [8.948, 1.654, 23.542], [0.197, 0.547, 19.597], [10.499, 5.632, 18.474], [1.774, 2.996, 17.223], [3.708, 5.616, 22.342], [3.834, 9.171, 20.26], [1.947, 1.658, 23.524], [9.032, 9.885, 18.739], [1.936, 7.151, 22.146], [2.342, 7.41, 16.579], [3.802, 1.163, 21.537], [7.125, 9.132, 20.34], [7.448, 1.804, 17.58], [1.948, 2.754, 21.751], [5.458, 4.63, 22.839], [3.702, 6.576, 20.473], [0.187, 0.32, 23.369], [5.438, 7.15, 22.14], [3.697, 6.803, 24.083], [5.712, 7.444, 18.332], [0.193, 9.24, 24.671], [1.079, 4.084, 13.359], [7.304, 0.571, 19.376], [7.187, 9.242, 24.671], [1.822, 7.095, 18.46], [1.957, 4.628, 22.841], [0.198, 6.799, 24.089], [7.21, 3.688, 21.263], [7.213, 5.614, 22.342], [0.193, 3.706, 21.293], [1.926, 9.934, 18.814], [8.987, 1.738, 19.827], [5.446, 9.722, 22.81], [1.96, 10.491, 16.805], [4.322, 7.001, 16.2], [5.469, 8.687, 16.689], [8.939, 8.132, 20.314], [5.465, 2.717, 21.727], [1.944, 8.053, 23.951], [3.088, 3.14, 15.605], [7.354, 8.018, 16.15], [0.195, 1.165, 21.575], [8.95, 7.146, 22.144], [8.941, 9.717, 22.825], [2.079, 7.967, 20.214], [5.371, 2.241, 17.402], [6.993, 5.642, 18.216], [3.491, 9.293, 16.536], [9.043, 1.585, 15.102], [9.338, 8.497, 16.937], [4.159, 5.109, 15.231], [0.041, 5.317, 14.777], [7.653, 8.445, 14.026], [1.072, 0.827, 15.098], [8.081, 10.077, 12.235], [2.084, 5.822, 15.511], [4.661, 6.564, 12.096], [5.769, 9.563, 14.688], [8.901, 4.4, 18.121], [10.381, 6.529, 16.67], [0.201, 3.599, 16.147], [0.939, 8.886, 16.347], [3.27, 5.275, 13.221], [2.295, 2.156, 13.825], [3.318, 1.474, 17.638]]}, "structure_after_r2SCAN": {"cell_angstrom": [10.5, 10.5, 30.0], "elements": "Si O Si O O O O Si Si Si O Si Si O O O O O Si O O O Si Si O O Si O O Si Si O Si O O O O O Si O O Si O O O O O Si Si O O O O Si Si O O O O O O Si Si O O O O Si O Si O O O Hf Hf O Hf Hf O Hf Hf O O O O O O O O O Hf Hf Hf O O O O O O O Hf Hf Hf Hf O O O O Hf O O O Hf O O Hf O O O O O Hf O O O O O Hf O O O O Hf O Hf Hf Hf Hf O O O O O Hf Tm Tb O O Tb Tm Tb Tb O O O Tm O O O O O O Tm O", "tags": "11111001000011011001110101010110000100111000010100101100000111001011101122211121121121111122211112121112121211111212221211212212111211111211122111111111111111111111", "positions_angstrom": [[7.321, 6.91, 10.184], [10.34, 0.662, 12.913], [2.073, 4.79, 12.099], [3.568, 0.647, 13.694], [7.12, 0.45, 9.928], [4.228, 0.771, 6.276], [3.615, 0.023, 8.63], [10.044, 5.898, 10.315], [8.544, 1.323, 6.392], [1.654, 8.799, 6.896], [7.317, 7.693, 6.373], [6.32, 3.353, 6.428], [7.448, 5.257, 13.899], [6.759, 3.192, 10.463], [10.498, 6.438, 8.817], [6.566, 6.043, 11.288], [9.146, 4.508, 10.354], [3.289, 8.769, 6.727], [4.272, 9.977, 7.245], [6.806, 8.455, 10.597], [8.842, 2.218, 11.539], [7.95, 4.488, 15.303], [1.027, 1.058, 6.107], [5.587, 3.244, 9.347], [3.034, 5.487, 8.293], [4.234, 2.488, 9.897], [7.544, 6.204, 7.016], [8.912, 7.028, 10.651], [8.376, 9.32, 8.256], [4.546, 9.913, 13.368], [8.096, 3.634, 11.243], [3.107, 3.1, 7.402], [0.102, 6.146, 7.237], [7.594, 2.522, 5.843], [7.888, 10.376, 5.976], [7.839, 4.18, 12.753], [9.104, 5.886, 6.709], [1.35, 9.315, 8.438], [2.65, 2.563, 10.247], [9.704, 0.104, 10.285], [0.792, 5.716, 11.366], [2.081, 4.222, 7.937], [1.308, 1.248, 7.713], [0.946, 4.78, 6.93], [2.177, 1.953, 5.329], [2.448, 3.09, 11.77], [8.712, 1.345, 8.036], [6.723, 9.955, 11.128], [7.343, 9.203, 6.976], [6.665, 4.953, 6.435], [5.476, 10.33, 12.038], [1.139, 9.95, 5.849], [4.039, 8.429, 13.044], [3.99, 5.784, 9.512], [8.544, 0.18, 9.16], [5.803, 9.532, 7.368], [6.145, 2.661, 7.906], [0.892, 7.412, 6.588], [7.179, 6.339, 8.594], [8.493, 6.532, 13.851], [1.663, 3.532, 9.359], [9.246, 0.706, 11.73], [2.012, 0.276, 8.824], [4.918, 3.121, 5.591], [3.232, 5.243, 10.869], [10.025, 1.533, 5.747], [1.967, 1.07, 10.229], [9.93, 0.63, 14.511], [5.21, 4.775, 9.161], [3.613, 2.255, 6.102], [4.432, 7.224, 9.959], [5.916, 5.766, 13.998], [1.692, 9.948, 22.753], [8.698, 8.276, 23.883], [-0.041, 5.84, 22.275], [-0.007, 9.286, 20.469], [8.699, 2.919, 21.647], [8.678, 3.103, 16.538], [8.708, 4.85, 22.78], [3.385, 0.833, 19.537], [5.22, 8.051, 20.165], [6.949, 7.032, 24.011], [9.214, 9.69, 14.794], [6.876, 1.354, 21.416], [5.196, 1.884, 23.458], [1.722, 2.021, 19.812], [5.592, 10.468, 17.93], [5.158, 2.056, 19.498], [-0.047, 6.596, 20.34], [1.413, 4.594, 18.437], [3.439, 0.549, 23.29], [6.94, 0.548, 23.302], [5.196, 8.285, 23.877], [0.287, 1.567, 17.613], [3.469, 3.932, 21.231], [6.791, 6.511, 20.315], [8.672, 7.298, 18.573], [3.451, 9.471, 24.593], [5.41, 4.468, 17.037], [8.699, 1.88, 23.473], [-0.05, 0.753, 19.545], [10.335, 5.823, 18.42], [1.607, 3.163, 17.217], [3.459, 5.843, 22.273], [3.635, 9.393, 20.188], [1.698, 1.884, 23.455], [8.804, 10.075, 18.692], [1.687, 7.378, 22.076], [2.186, 7.578, 16.516], [3.535, 1.404, 21.482], [6.887, 9.342, 20.284], [7.252, 2.03, 17.518], [1.697, 2.982, 21.682], [5.209, 4.857, 22.77], [3.462, 6.8, 20.406], [-0.062, 0.546, 23.3], [5.189, 7.377, 22.071], [3.448, 7.03, 24.014], [5.544, 7.656, 18.271], [-0.056, 9.466, 24.602], [1.047, 4.149, 13.329], [7.076, 0.772, 19.296], [6.938, 9.469, 24.602], [1.614, 7.317, 18.399], [1.708, 4.854, 22.772], [-0.051, 7.026, 24.02], [6.96, 3.911, 21.201], [6.964, 5.841, 22.273], [-0.06, 3.934, 21.221], [1.688, 10.121, 18.806], [8.751, 1.948, 19.768], [5.197, 9.949, 22.741], [1.772, 10.638, 16.792], [4.175, 7.173, 16.169], [5.312, 8.867, 16.613], [8.705, 8.341, 20.241], [5.218, 2.941, 21.659], [1.695, 8.28, 23.882], [3.012, 3.278, 15.646], [7.196, 8.125, 16.096], [-0.035, 1.401, 21.512], [8.701, 7.373, 22.075], [8.692, 9.944, 22.756], [1.852, 8.196, 20.145], [5.154, 2.417, 17.278], [6.835, 5.851, 18.093], [3.322, 9.462, 16.534], [8.936, 1.753, 15.056], [9.179, 8.661, 16.881], [4.067, 5.264, 15.22], [-0.047, 5.454, 14.683], [7.527, 8.546, 13.956], [0.951, 0.984, 15.083], [8.015, 10.178, 12.218], [1.974, 6.008, 15.41], [4.627, 6.635, 12.06], [5.634, 9.678, 14.633], [8.762, 4.575, 18.072], [10.236, 6.682, 16.607], [0.087, 3.763, 16.092], [0.786, 9.043, 16.276], [3.245, 5.312, 13.193], [2.219, 2.287, 13.824], [3.116, 1.612, 17.606]]}, "notes_on_the_results": {"known_limit": "Where our DFT code holds a lanthanide's 4f shell in the core, it uses pslibrary's PAW files with an added f projector. That projector was set by agreement with VASP, so a repeat in VASP isn't wholly independent. "}, "run_times": ["melt and quench of 2 cells with the learned potential PET-MAD, 64 runs (164 atoms): 1,967 to 5,433 s each on 4 vCPUs (AMD EPYC, Intel Xeon).", "r²SCAN relaxation in our DFT code, 128 runs (164 atoms): 155 to 978 s each on 16 vCPUs (AMD EPYC, Intel Xeon).", "HSE06 single point in our DFT code, 4 runs (164 atoms): 608 to 1,750 s each on 16 vCPUs (AMD EPYC, Intel Xeon)."]}